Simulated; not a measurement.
{"formula": "WMo3Te4Se4", "space_group": "P3m1", "property": "spin–orbit splittings at the band edges", "method": {"name": "r²SCAN with spin–orbit coupling", "program": "dft", "known_error": "In our tests on 11 semiconductors with no atom heavier than tellurium, r²SCAN's split-off energies were typically 5% under the measured ones (in Carrier and Wei, arXiv:cond-mat/0403409), while its gaps are usually too narrow, and its spin splittings have had only one test against measurement (Sakano et al., arXiv:1205.3005)."}, "notes": ["The bands, and so the gap, were made self-consistent with spin–orbit coupling, with no atom moved.", "The remaining notes are on the crystal's structure and ground state.", "The ground state's two gaps alone don't show whether spin–orbit coupling has inverted the bands.", "With spin–orbit coupling a gap in r²SCAN+rVV10 is usually too narrow, unless the bands are inverted, so it needn't be nearer the real one than the gap without."], "caution": "Some of these results are doubtful; see the notes after them.", "structure": {"cell": {"a": 3.419, "c": 27.312}, "sites": [["W", "1a", 0, 0, 0], ["Mo", "1a", 0, 0, 0.4857], ["Mo", "1b", "1/3", "2/3", 0.2498], ["Mo", "1b", "1/3", "2/3", 0.7355], ["Te", "1a", 0, 0, 0.6681], ["Te", "1a", 0, 0, 0.8029], ["Te", "1b", "1/3", "2/3", 0.0677], ["Te", "1b", "1/3", "2/3", 0.9323], ["Se", "1a", 0, 0, 0.1904], ["Se", "1a", 0, 0, 0.3091], ["Se", "1b", "1/3", "2/3", 0.4264], ["Se", "1b", "1/3", "2/3", 0.5451]], "relaxed_in": "r²SCAN+rVV10", "starting_structure": "a calculated one from the Alexandria database"}, "values": {"r²SCAN_gap_without_the_coupling_eV": 0.39, "r²SCAN_gap_with_the_coupling_eV": 0.16, "valence_top_at": "K", "conduction_bottom_at": "K", "valence_spin_splitting_meV": 470, "conduction_spin_splitting_meV": 17}, "ground_state": {"method": "r²SCAN+rVV10", "program": "dft", "energy_above_hull_meV_per_atom": 52, "magnetic_order": "none"}, "notes_on_the_results": {"notes": ["In so narrow a gap the coupling may have inverted the bands, which this calculation doesn't check.", "Without the coupling, neither edge is a threefold level that lies clear of the other bands, so no split-off energy is given.", "Spins at the valence edge: the band's two branches lie 470 meV apart, with their spins along [0 0 1]. The second branch is taken as the nearest level with an opposed spin that has over half in common with the edge (here 94%). That is the sum, over the atoms, of the smaller of the two states' shares on each, from a further run that projected them on atomic orbitals. A nearer level with an opposed spin lies 247 meV lower than the edge, but has only 11% in common with it by their shares on the atoms, and so is taken as another band's. The splitting includes any repulsion from that band. The edge is a valley away from the k-points at which time reversal makes them meet, so it has no Rashba coefficient. Of such points the band comes nearest to the edge at Γ, 367 meV lower, near which its branches part by 2αk, with α of 0.06 eV Å across [0 0 1] and next to nothing along it.", "Spins at the conduction edge: the band's two branches lie 17 meV apart, with their spins along [0 0 1]. The second branch is taken as the nearest level with an opposed spin that has over half in common with the edge (here 100%). That is the sum, over the atoms, of the smaller of the two states' shares on each, from a further run that projected them on atomic orbitals. A nearer level with an opposed spin lies 2.8 meV higher than the edge, but has under 1% in common with it by their shares on the atoms, and so is taken as another band's. The splitting includes any repulsion from that band. The edge is a valley away from the k-points at which time reversal makes them meet, so it has no Rashba coefficient.", "The remaining notes are on the crystal's structure and ground state.", "In r²SCAN+rVV10, a gap as narrow as this crystal's is often half the real one, or less."]}, "run_times": {"this_property": ["r²SCAN single point, 2 runs (12 atoms): 16 s (49 k-points) and 42 s (144 k-points) on 4 vCPUs (AMD EPYC).", "r²SCAN single point with band energies (12 atoms, 144 k-points, bands at 65 k-points): 18 s on 16 vCPUs (AMD EPYC).", "r²SCAN single point with band energies (12 atoms, 144 k-points, bands at 12 k-points): 37 s on 4 vCPUs (Intel Xeon).", "r²SCAN+SOC single point with band energies (12 atoms, 64 k-points, with a search for the band edges): 2.5 min on 16 vCPUs (AMD EPYC).", "r²SCAN+SOC single point with band energies (12 atoms, 64 k-points, bands at 3 k-points): 3.7 min on 4 vCPUs (Intel Xeon).", "Together these used 66 vCPU-minutes."]}}